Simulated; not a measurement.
{"formula": "BaSb2Xe5F22", "space_group": "Fmmm", "property": "refractive index and optical absorption", "method": {"name": "r²SCAN by independent particles, moved to HSE06's gap, without excitons, local fields, phonons or spin–orbit coupling", "program": "dft", "known_error": "In our tests on 54 crystals with direct gaps over 1.2 eV, it missed the refractive index measured below the gap by 3% on average, while Abbe numbers were about a quarter too high, and absorption near the edge was often only half the measured."}, "notes": ["If p, d or f levels of Sb and Xe form a band edge, spin–orbit coupling mixes them, which can brighten a weak or forbidden transition, though not one that parity forbids, and can shrink the spread between polarisations.", "The onsets rest on HSE06's gap, which is too narrow in such halides, and leave out excitons, which lower a real edge and so take back part of that error. In our tests on five, that gap lay from 1.5 eV under the measured edge of absorption to 0.3 above it.", "Coordinates of k are in the reciprocal axes of the conventional cell.", "The remaining notes are on the crystal's structure and ground state.", "The gap of a halide in r²SCAN is typically 25 to 35% too narrow, by our tests."], "caution": "Some of these results are doubtful; see the notes after them.", "structure": {"cell": {"a": 12.271, "b": 13.779, "c": 13.706}, "sites": [["Ba", "4a", 0, 0, 0], ["Sb", "8d", 0.25, 0, 0.25], ["Xe", "4b", 0, 0, 0.5], ["Xe", "8c", 0, 0.25, 0.25], ["Xe", "8e", 0.25, 0.25, 0], ["F", "8h", 0, 0.3544, 0], ["F", "16m", 0, 0.1787, 0.1215], ["F", "16n", 0.1227, 0, 0.1704], ["F", "16o", 0.1838, 0.1162, 0], ["F", "32p", 0.1857, 0.0971, 0.3284]], "relaxed_in": "r²SCAN", "starting_structure": "a measured one from the Crystallography Open Database"}, "values": {"refractive_index_at_long_wavelengths": 1.56, "electronic_permittivity": 2.43, "refractive_index_at_589_nm": 1.58, "refractive_index_at_589_nm_by_polarisation": {"along a": 1.47, "along b": 1.69, "along c": 1.57}, "birefringence_at_long_wavelengths": 0.2, "birefringence_at_589_nm": 0.217, "abbe_number": 42, "onset_of_direct_absorption_at_1_per_μm_eV": 5.57, "onset_above_band_gap_eV": 0.86, "onset_of_direct_absorption_at_10_per_μm_eV": 6.69, "direct_absorption_at_589_nm_per_μm": 0, "efficiency_of_an_ideal_solar_cell_0.5_μm_thick_by_direct_absorption_percent": 0.0}, "ground_state": {"method": "r²SCAN", "program": "dft", "energy_above_hull_meV_per_atom": 0, "magnetic_order": "none"}, "notes_on_the_results": {"notes": ["Every transition is moved up by 1.30 eV, which makes the least direct gap 4.92 eV, as in HSE06. The band gap in HSE06 is 4.71 eV, and without phonons nothing is absorbed between the two.", "The transition across r²SCAN's least direct gap, at a point near k = (0, 0.67, 0), is forbidden or nearly so: its Kane energy 2|p|²/m is under 0.01 eV. The first transition at that point whose mean Kane energy is 1 eV or more lies 2.06 eV higher.", "Direct absorption that is under 1 per μm, but can still matter in a thick piece, begins at the least direct gap of 4.92 eV.", "Some polarisation reaches 1 per μm at 5.38 eV, and at 5.60 eV all of them do, a spread of 0.22 eV. By axis, it is first reached at 5.38 eV along a, 5.60 eV along b and 5.39 eV along c. In between, the strongest absorption falls back to 1.3 per μm, at 5.50 eV.", "Up to 12 eV, the mean ε₂, smoothed by 0.1 eV, has peaks of 0.21 at 6.2 eV, 8.7 at 7.4 eV, 1.2 at 9.1 eV and 2.4 at 11.7 eV.", "Spin–orbit coupling, which is left out, narrows the least direct gap by 0.21 eV, and may move the onsets by as much."]}, "run_times": {"this_property": ["HSE06 single point with band energies (30 atoms, 2×2×2 k-mesh, bands at 2 k-points): 28 s on 16 vCPUs (AMD EPYC).", "r²SCAN single point with independent-particle optics, 2 runs (30 atoms, 3×3×3 k-mesh): 66 s (1 k-point for the optics, 65 empty bands) and 16 min (117 empty bands, k·p interpolation between the k-points) on 4 vCPUs (AMD EPYC).", "Together these used 74 vCPU-minutes."]}}